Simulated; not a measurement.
{"formula": "CsAcMnTe3", "space_group": "P2_1/m", "property": "orbital make-up of the electronic states", "method": {"name": "r²SCAN+rVV10, with Löwdin's projections of the states", "program": "our DFT code", "known_error": "In our tests on 61 crystals, our DFT code and VASP agreed within 0.05 eV on a centre and 1 point on a share nine times in ten, but another choice of orbitals often changes a share by 10 to 60% of itself, and typically moves a centre by 0.1 eV, or by 0.3 for an early metal's d and 0.7 for a metal's p."}, "notes": ["Our DFT code projects the states on free atoms' orbitals, made orthogonal by Löwdin's method, and our own script averages over energy, so counts and shares are approximate.", "A shell's centre is the mean energy of the middle 80% of its filled states, over all its element's atoms, and its marks are the means around their 10% and 90% points. Its count includes its share of the bonds, so a formally empty shell has one too.", "Energies are from the valence-band top, and states are counted down to −12 eV, or −17 for Cs 5p, Ac 6d, Te 5s and Te 5p. A shell may have gaps between its marks, so its centre is a mean and needn't be a level. Weight in a distant band can pull a mark far out, and the centre too.", "The shares of the highest filled and the lowest empty state are means over any states that are degenerate with them. Those within 0.3 eV can differ, since a flatter band nearby can outweigh that state.", "The rest of the states lies in shells that aren't named, such as most elements' outer s, or in no orbital, as between the atoms. Most metals' empty p shells aren't projected on, so their neighbours' counts and shares take in part of that weight.", "The empty d shell of Cs isn't projected on, so the other atoms' shares take in part of that weight.", "The d shell of Ac is wide enough to take in part of the neighbours' states, so its weight in the filled states can be too high.", "The f shell of Ac is empty in the free atom, so its count is mixed in from other states, and its weight in the filled states depends much on the projection.", "These states are calculated without spin–orbit coupling, which would split Cs 5p and Te 5p.", "The remaining notes are on the crystal's structure and ground state.", "Without a U, the gap in r²SCAN+rVV10 of a compound with moments on an open d shell can be several times too narrow.", "With spin–orbit coupling a gap in r²SCAN+rVV10 is usually too narrow, so it needn't be nearer the real one than the gap without.", "r²SCAN+rVV10 can choose the wrong magnetic order, or give one to a crystal that really has none."], "values": {"filled_shells": {"Cs 5p": {"electrons_per_atom": 6.0, "centre_eV": -8.11, "lower_mark_eV": -8.3, "upper_mark_eV": -8.0}, "Mn 3d": {"electrons_per_atom": 5.4, "centre_eV": -2.92, "lower_mark_eV": -3.6, "upper_mark_eV": -1.0}, "Ac 6d": {"electrons_per_atom": 1.9, "centre_eV": null, "lower_mark_eV": null, "upper_mark_eV": -0.8}, "Ac 5f": {"electrons_per_atom": 0.4, "centre_eV": -1.99, "lower_mark_eV": -9.5, "upper_mark_eV": -0.3}, "Te 5s": {"electrons_per_atom": 1.7, "centre_eV": -9.95, "lower_mark_eV": -10.8, "upper_mark_eV": -8.5}, "Te 5p": {"electrons_per_atom": 4.8, "centre_eV": -1.41, "lower_mark_eV": -3.2, "upper_mark_eV": -0.4}}, "shares_within_0.3_eV_of_the_valence_band_top_percent": {"Te 5p": 80, "Mn 3d": 10, "Ac 5f": 5, "Ac 6d": 2, "the rest": 3}, "shares_within_0.3_eV_of_the_conduction_band_bottom_percent": {"Mn 3d": 54, "Ac 6d": 26, "Te 5p": 6, "Ac 5f": 2, "the rest": 12}, "shares_of_the_highest_filled_state_percent": {"Te 5p": 81, "Mn 3d": 8, "Ac 5f": 7, "Ac 6d": 1, "the rest": 2}, "shares_of_the_lowest_empty_state_percent": {"Mn 3d": 47, "Ac 6d": 33, "Te 5p": 5, "Ac 5f": 1, "the rest": 14}}, "structure": {"cell": {"a": 10.539, "b": 4.7, "c": 10.764, "beta": 106.52}, "sites": [["Cs", "2e", 0.2014, 0.25, 0.2375], ["Mn", "2e", 0.0771, 0.25, 0.5998], ["Ac", "2e", 0.6716, 0.25, 0.1431], ["Te", "2e", 0.1053, 0.25, 0.8569], ["Te", "2e", 0.5375, 0.25, 0.827], ["Te", "2e", 0.8148, 0.25, 0.4712]], "relaxed_in": "r²SCAN+rVV10", "starting_structure": "a calculated one from the Alexandria database"}, "ground_state": {"method": "r²SCAN+rVV10", "program": "our DFT code", "energy_above_hull_meV_per_atom": 43, "magnetic_order": "antiferromagnetic"}, "notes_on_the_results": {"notes": ["Part of Ac 6d lies far down, among the s bands, which pull its lower mark down to −9.8 eV, and can pull its centre too, which comes out at −2.45 eV, so neither is given as a value.", "The highest energy at which Cs 5p holds most of the states is −7.92 eV, and the next band begins 3.95 eV above that."]}, "run_times": {"this_property": ["Our DFT code, r²SCAN+rVV10 single point with density of states (12 atoms, 54 k-points, 432-point k-mesh for the density of states, spin-polarised): 11 min on 16 vCPUs (Intel Xeon)."]}}